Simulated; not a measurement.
{"formula": "Rb3BP2", "space_group": "C2/c", "property": "refractive index and optical absorption", "method": {"name": "r²SCAN+rVV10 by independent particles, moved to HSE06's gap, without excitons, local fields, phonons or spin–orbit coupling", "program": "dft", "known_error": "In our tests on 54 crystals with direct gaps over 1.2 eV, it missed the refractive index measured below the gap by 3% on average, while Abbe numbers were about a quarter too high, and absorption near the edge was often only half the measured."}, "notes": ["Local fields, which are strong in a molecule or a molecular ion, would lower the index most along its bonds, and can halve the birefringence.", "The onsets share the error of HSE06's gap. In our tests on 150 semiconductors to which it gave 1 to 4 eV, HSE06 missed the measured gap by 0.3 eV on average, and was up to about 1 eV too narrow in ionic ones.", "Coordinates of k are in the reciprocal axes of the conventional cell.", "The remaining notes are on the crystal's structure and ground state.", "The gap in r²SCAN+rVV10 is typically 20 to 30% too narrow, by our tests."], "values": {"refractive_index_at_long_wavelengths": 2.13, "electronic_permittivity": 4.54, "refractive_index_at_589_nm": 2.36, "refractive_index_at_589_nm_by_polarisation": {"at 51° from c": 2.02, "along b": 2.02, "at 30° from a": 2.91}, "birefringence_at_long_wavelengths": 0.569, "birefringence_at_589_nm": 0.888, "abbe_number": null, "onset_of_direct_absorption_at_1_per_μm_eV": 2.74, "onset_above_band_gap_eV": 0.31, "onset_of_direct_absorption_at_10_per_μm_eV": 2.9, "direct_absorption_at_589_nm_per_μm": 0, "efficiency_of_an_ideal_solar_cell_0.5_μm_thick_by_direct_absorption_percent": 7.1}, "structure": {"cell": {"a": 9.472, "b": 9.154, "c": 9.412, "beta": 110.79}, "sites": [["Rb", "4e", 0, 0.1545, 0.25], ["Rb", "8f", 0.2069, 0.4493, 0.9836], ["B", "4e", 0, 0.7829, 0.25], ["P", "8f", 0.1221, 0.22, 0.6447]], "relaxed_in": "r²SCAN+rVV10", "starting_structure": "a measured one from the Crystallography Open Database"}, "ground_state": {"method": "r²SCAN+rVV10", "program": "dft", "energy_above_hull_meV_per_atom": 0, "magnetic_order": "none"}, "notes_on_the_results": {"notes": ["Every transition is moved up by 0.45 eV, which makes the least direct gap 2.58 eV, as in HSE06. The band gap in HSE06 is 2.43 eV, and without phonons nothing is absorbed between the two.", "The transition across r²SCAN+rVV10's least direct gap, at a point near k = (0.58, 0, −0.45), is forbidden or nearly so: its Kane energy 2|p|²/m is under 0.01 eV. The first transition at that point whose mean Kane energy is 1 eV or more lies 0.24 eV higher.", "Some polarisation reaches 1 per μm at 2.73 eV, and at 2.97 eV all of them do, a spread of 0.25 eV. The first polarisation lies at 34° from a and the last along b, 90° apart.", "Up to 10 eV, the mean ε₂, smoothed, has peaks of 6.4 at 4.0 eV, 4.2 at 5.3 eV and 4.3 at 7.3 eV.", "The mean index rises by 0.2828 from 656 to 486 nm, for an Abbe number of 4.8, which doesn't count, since the crystal absorbs at or near those wavelengths.", "Sunlight (AM1.5G) offers 7.0 mA/cm² above the band gap of 2.43 eV, of which a film 500 nm thick on a mirror, with no reflection at its front, absorbs 3.7 by direct transitions. With only the radiative loss of a perfect absorber with that gap, a film's efficiency would be 7.1%."]}, "run_times": {"this_property": ["HSE06 single point with band energies (12 atoms, 30 k-points, bands at 7 k-points): 30 s on 16 vCPUs (AMD EPYC).", "r²SCAN+rVV10 single point with independent-particle optics, 2 runs (12 atoms, 45 k-points): 20 s (1 k-point for the optics, 24 empty bands) and 4.5 min (67 empty bands) on 4 vCPUs (AMD EPYC).", "Together these used 27 vCPU-minutes."]}}